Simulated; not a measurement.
{"formula": "NaCa2AcS4", "space_group": "P2/m", "property": "refractive index and optical absorption", "method": {"name": "r²SCAN+rVV10 by independent particles, moved to HSE06's gap, without excitons, local fields, phonons or spin–orbit coupling", "program": "dft", "known_error": "In our tests on 54 crystals with direct gaps over 1.2 eV, it missed the refractive index measured below the gap by 3% on average, while Abbe numbers were about a quarter too high, and absorption near the edge was often only half the measured."}, "notes": ["The onsets share the error of HSE06's gap. In our tests on 150 semiconductors to which it gave 1 to 4 eV, HSE06 missed the measured gap by 0.3 eV on average, and was up to about 1 eV too narrow in ionic ones.", "The remaining notes are on the crystal's structure and ground state.", "The gap in r²SCAN+rVV10 is typically 20 to 30% too narrow, by our tests."], "values": {"refractive_index_at_long_wavelengths": 2.16, "electronic_permittivity": 4.68, "refractive_index_at_589_nm": 2.26, "refractive_index_at_589_nm_by_polarisation": {"at 35° from a": 2.23, "along b": 2.25, "at 16° from c": 2.28}, "birefringence_at_long_wavelengths": 0.047, "birefringence_at_589_nm": 0.052, "abbe_number": null, "onset_of_direct_absorption_at_1_per_μm_eV": 3.58, "onset_above_band_gap_eV": 0.86, "onset_of_direct_absorption_at_10_per_μm_eV": 3.98, "direct_absorption_at_589_nm_per_μm": 0, "efficiency_of_an_ideal_solar_cell_0.5_μm_thick_by_direct_absorption_percent": 1.4}, "structure": {"cell": {"a": 7.019, "b": 4.163, "c": 7.166, "beta": 108.76}, "sites": [["Na", "1a", 0, 0, 0], ["Ca", "1f", 0, 0.5, 0.5], ["Ca", "1g", 0.5, 0, 0.5], ["Ac", "1e", 0.5, 0.5, 0], ["S", "2m", 0.2441, 0, 0.7391], ["S", "2n", 0.2566, 0.5, 0.2652]], "relaxed_in": "r²SCAN+rVV10", "starting_structure": "a calculated one from the Alexandria database"}, "ground_state": {"method": "r²SCAN+rVV10", "program": "dft", "energy_above_hull_meV_per_atom": 27, "magnetic_order": "none"}, "notes_on_the_results": {"notes": ["Every transition is moved up by 0.56 eV, which makes the least direct gap 2.72 eV, as in HSE06. That is also its band gap.", "The transition across r²SCAN+rVV10's least direct gap, at Γ, is weak: its Kane energy 2|p|²/m is 0.01 eV, as a mean over polarisations. The first transition at that point whose mean Kane energy is 1 eV or more lies 0.99 eV higher.", "Direct absorption that is under 1 per μm, but can still matter in a thick piece, begins at the least direct gap of 2.72 eV.", "Some polarisation reaches 1 per μm at 3.50 eV, and at 3.90 eV all of them do, a spread of 0.40 eV. The first polarisation lies along b and the last at 35° from c, 90° apart.", "Up to 10 eV, the mean ε₂, smoothed by 0.1 eV, has a peak of 8.2 at 7.6 eV.", "The mean index rises by 0.0742 from 656 to 486 nm, for an Abbe number of 16.9, which doesn't count, since the crystal absorbs at or near those wavelengths.", "Sunlight (AM1.5G) offers 3.8 mA/cm² above the band gap of 2.72 eV, of which a film 500 nm thick on a mirror, with no reflection at its front, absorbs 0.7. With only the radiative loss of a perfect absorber with that gap, a film's efficiency would be 1.4%."]}, "run_times": {"this_property": ["HSE06 single point with band energies (8 atoms, 54 k-points, bands at 4 k-points): 24 s on 16 vCPUs (Intel Xeon).", "r²SCAN+rVV10 single point with independent-particle optics, 2 runs (8 atoms, 80 k-points): 38 s (1 k-point for the optics, 37 empty bands) and 7.8 min (59 empty bands, k·p interpolation between the k-points) on 4 vCPUs (Intel Xeon).", "Together these used 40 vCPU-minutes."]}}